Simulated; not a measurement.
{"film": "amorphous In–Ga oxide (In:Ga = 3:1)", "defect": "an added O₂ molecule", "method": "Plane-wave PAW DFT in our DFT code, at the one k-point (¼, ¼, ¼) and at the film's own fixed lattice. r²SCAN found the structures, with the middle of a smooth cutoff at 330 eV in the searches and then at 540 eV. HSE06, DD-PBE0 and HISS are single points at those structures, at 510 eV. DD-PBE0 has 1/ε∞ = 0.255 of exact exchange, by the film's calculated ε∞, and HISS is a double range-separated hybrid. An even number of electrons was relaxed without spin, and then tested for a lower magnetic state in r²SCAN, but not in the hybrids. \"HSE06, relaxed\" is no single point, but has each structure converged again in HSE06. At each charge DFT relaxed starting structures about the site. Where a first round of those gave a form of the wanted sort, with an even number of electrons, a learned potential proposed more. The lowest form of that sort was taken, which needn't be the lowest in the cell. Where hops were searched, it then settled, step by step, into any lower minimum that it reaches with its charge kept, either over less than 0.2 eV or, if that minimum is no hop away, by a way no higher than its lowest hop. The film wasn't annealed about it. The two added O stay bonded: as a molecule at 0, a superoxide at −1 and a peroxide at −2. Unlike other even forms, the molecule was relaxed with spin, as a triplet, and has to keep at least 1.4 of its spin of 2 on its own atoms. Two separate added O may lie lower, and so may the charge −4, as two oxide ions. The first starts lay within about 3.5 Å of the chosen O, and were followed wherever they relaxed to. No dispersion correction was added, which would lower a molecule's energy in the film. Its turning and rattling are treated as harmonic vibrations, which is crude in a wide void. A hop moves the defect by over 1.5 Å, or changes which anions are bonded to each other. It keeps its charge all the way, and in r²SCAN has a barrier back of at least 0.15 eV. Ways on which the charge leaves for a band weren't aimed at, and don't count. A hop may only cross the void that it's in, and leaving that can take several times as much, so the lowest doesn't show how mobile it is. It starts beside its cell's widest void, so the barriers to leaving that are probably higher than those between narrower places. Only the triplet's moves to other voids were aimed at, and at most sites only to those in which the molecule has at least 1.6 of its spin. That shuts out narrow voids, and any where it shares its spin with the film's O. A way counts if it keeps 1.4 at every minimum, though it may have less at a saddle. Splitting, or bonding to the film's O as a singlet, may be easier. A hop's barrier is r²SCAN's highest saddle over the start, with no zero-point energy or correction for images. Where it has several, those within 0.1 eV of that one were tested too, and some lower ones, as where its prefactor is large. Its rate adds the waiting time over any of them that lengthens the wait by a quarter or more in some method. An untested one may still be the slowest. A rate is along that one way, and counts no time in any minimum but the start. A hop's end may fall further. A single hop may be undone, so these aren't the activation energies of diffusion. Rates are from harmonic transition-state theory with quantum modes and no thermal expansion, times Skodje and Truhlar's tunnelling factor for a parabolic barrier. A prefactor is one saddle's rate divided by exp(−barrier/kT), so it includes the zero-point energy, which the barrier leaves out. Every method's rate has r²SCAN's prefactor, in which any other mode within 15 cm⁻¹ of zero counts as 15. A hop is a site's lowest of its sort in r²SCAN, even where the defect would sooner ionise. A site has no value where none of that sort was converged, and may have none where its search suggests a lower one, so those that have one needn't be typical. Nor has it one in a method in which the hop is shallow, with a filled level at its start or a counted saddle over the conduction edge or within 0.3 eV of it. Of a site's hops that end with the same sort of bonds among anions, only the lowest counts, and none does where a lower way was left unjoined. Two sites that lead to one form and hop count once. Each quantity is over the sites that have it in all the methods shown, if there are at least four, and a method that lacks over a fifth of its sites isn't shown. Any groups are by the metals about the defect's anion at the start.", "film's_making": "The film is modelled by 8 cubic, periodic and stoichiometric cells of 180 atoms, with no surface and no hydrogen of their own. A learned potential cooled each from a melt, at 10 K/ps from 1,900 to 700 K, at no pressure. r²SCAN relaxed the cells to zero pressure, though a cube keeps a shear stress of about 1 GPa, and aged them: it put a vacancy (neutral, and +2) or a proton at each O, or a hydride beside each metal atom, relaxed, undid that and relaxed again, and kept any form that was over 0.04 eV lower with no O–O or metal–metal bond. A wider search can still find lower ones. A sputtered or ALD film isn't made so, and its structure may differ.", "known_errors": {"hops": "At 14 sites of seven such defects in two compositions, r²SCAN's search was repeated with about twice the starts and paths. Two, of F and Cl in an O's place, found lower starts and hadn't ended. Of the others' 14 lowest barriers, eight stayed within 0.05 eV, and six fell, by 3 to 23%, so a lower hop is often missed. Converged again in cells four times as large, in r²SCAN at the lower cutoff, 13 barriers moved by 0.06 eV (root mean square; 4% of their mean), and one of them by about 20%. Another, which moves 26 atoms, didn't converge there. At the same structures, 94 r²SCAN barriers, none of them O₂'s, differed in VASP by 0.05 eV (root mean square; 4% of their mean), and the oxide ion's by 9%. Against the RPA at the same structures, 131 barriers of F, Cl, N₂ and the oxide ion differed by 8% in r²SCAN, 4% in HSE06, 5% in DD-PBE0 and 14% in HISS (root mean squares, over their mean of 1.3 eV). These defects' prefactors weren't tested, and nor was the harmonic approximation."}, "lab_check": {"hops": "We know of no measured barrier or rate that is surely this defect's, so these values are unchecked."}, "density_g/cm³": 6.51, "sites": "8 in 8 cells, each an O that was chosen beside its cell's widest void", "sites_at_which_a_hop_was_found,_by_charge": {"0": 5}, "the barrier of the lowest hop found at charge 0 (O₂ moves to another place), in eV": {"sites": 5, "mean": {"r²SCAN": 1.12, "HSE06": 1.17, "DD-PBE0": 1.17, "HISS": 1.24}, "standard_deviation": {"r²SCAN": 0.66, "HSE06": 0.81, "DD-PBE0": 0.82, "HISS": 0.97}, "least": {"r²SCAN": 0.4, "HSE06": 0.33, "DD-PBE0": 0.33, "HISS": 0.31}, "most": {"r²SCAN": 2.19, "HSE06": 2.49, "DD-PBE0": 2.5, "HISS": 2.84}, "note": "Those that have it needn't be typical. At 5 of them, in some method and with electrons at the conduction edge, the defect may sooner change its charge."}, "log10 of the rate per second of the lowest hop found at charge 0 (O₂ moves to another place), at 100 °C": {"sites": 5, "mean": {"r²SCAN": -2.9, "HSE06": -3.6, "DD-PBE0": -3.6, "HISS": -4.5}, "standard_deviation": {"r²SCAN": 9.0, "HSE06": 11.1, "DD-PBE0": 11.2, "HISS": 13.2}}, "log10 of the rate per second of the lowest hop found at charge 0 (O₂ moves to another place), at 250 °C": {"sites": 5, "mean": {"r²SCAN": 1.4, "HSE06": 0.9, "DD-PBE0": 0.9, "HISS": 0.3}, "standard_deviation": {"r²SCAN": 6.5, "HSE06": 8.0, "DD-PBE0": 8.1, "HISS": 9.5}}, "log10 of the rate per second of the lowest hop found at charge 0 (O₂ moves to another place), at 400 °C": {"sites": 5, "mean": {"r²SCAN": 3.8, "HSE06": 3.5, "DD-PBE0": 3.5, "HISS": 3.0}, "standard_deviation": {"r²SCAN": 5.2, "HSE06": 6.3, "DD-PBE0": 6.3, "HISS": 7.5}}}